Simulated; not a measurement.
{"formula": "Sr2PbTiO6", "space_group": "P2_1/c", "property": "relaxed structure and formation energy", "method": {"name": "r²SCAN", "program": "dft", "known_error": "On oxides and halides in our tests, it missed measured formation enthalpies by 0.07 eV per atom and volumes by 1% on average. Its competing phases and elements may have used any of our builds. Put on one zero, their energies agreed within 0.13 meV per atom in nine of ten, but about one magnetic run in fifty ended in another state."}, "notes": ["A learned potential took the relaxation's first steps, and DFT finished it. No distortion of lower symmetry was looked for, except any that an order of spins or orbitals brings, so the crystal may be unstable against one.", "The values with spin–orbit coupling rest on a further run, with no atom moved. All the others leave it out. In our tests on four compounds of Pb, formation energies lay 0.12 eV per atom below measured enthalpies on average without the coupling, and 0.03 below with it.", "The hull is built from a list of measured and predicted phases of these elements, in the same method. Most of those were relaxed by a learned potential and then loosely by DFT, which in a few left the potential's cell as it was.", "In our tests the cohesive energies of 22 transition metals missed by 0.4 eV per atom on average, and a compound carries its elements' errors in proportion.", "Without spin–orbit coupling, which lowers free atoms of Tl, Pb, Bi and Po, the cohesive energy is too high.", "A label such as O1 counts that element's sites, in the structure's order.", "The formation energy is relative to fcc Sr (ferromagnetic in r²SCAN, unlike the real metal; the moments lower that metal by about 8 meV per Sr atom), fcc Pb, ω-Ti (lower in r²SCAN than its usual form) and O₂ molecules.", "Our list of phases has no other structure of this formula, so none was compared.", "The gap in r²SCAN is typically 20 to 30% too narrow, by our tests."], "values": {"formation_energy_eV_per_atom": -2.66, "energy_above_hull_meV_per_atom": 33, "cohesive_energy_eV_per_atom": 5.47, "band_gap_eV": 2.3, "gap_is_direct": false, "least_direct_gap_eV": 2.43, "density_g_per_cm3": 6.59, "volume_Å3_per_atom": 13.26, "magnetic_order": "none", "formation_energy_with_spin_orbit_eV_per_atom": -2.636, "band_gap_with_spin_orbit_eV": 2.32, "least_direct_gap_with_spin_orbit_eV": 2.45, "dimensions_of_bonding": 3, "is_polar": false, "nearest_neighbours_Å": {"Ti–O": 1.96, "Pb–O": 2.16, "Sr–O": 2.52}, "neighbours": {"Sr": "10 O at 2.52 to 3.23 Å [2 more O at 3.36 to 3.38 Å]", "Pb": "6 O at 2.16 Å [PbO₆ octahedron]", "Ti": "6 O (2 at 1.96 and 4 at 1.97 Å) [TiO₆ octahedron]", "O1": "1 Ti at 1.96 Å, 1 Pb at 2.16 Å (Ti–O–Pb 157°) and 4 Sr (2 at 2.52 to 2.65 and 2 at 3.15 to 3.23 Å)", "O2": "1 Ti at 1.97 Å, 1 Pb at 2.16 Å (Ti–O–Pb 158°) and 3 Sr (1 at 2.54, 1 at 2.76 and 1 at 2.86 Å)", "O3": "1 Ti at 1.97 Å, 1 Pb at 2.16 Å (Ti–O–Pb 157°) and 3 Sr (1 at 2.53, 1 at 2.76 and 1 at 2.84 Å)"}, "shortest_distances_of_other_pairs_Å": {"Sr–Ti": 3.37, "Sr–Pb": 3.37}, "lowest_mixture_of_other_formulas": [{"formula": "SrPbO3", "space_group": "Pnma", "share_of_atoms": 0.5, "formation_energy_eV_per_atom": -1.933, "structure_is_from": "the Materials Project"}, {"formula": "SrTiO3", "space_group": "I4/mcm", "share_of_atoms": 0.5, "formation_energy_eV_per_atom": -3.454, "structure_is_from": "the Materials Project"}], "energy_above_that_mixture_meV_per_atom": 33}, "structure": {"cell": {"a": 5.717, "b": 5.737, "c": 9.888, "beta": 125.14}, "sites": [["Sr", "4e", 0.2563, 0.0298, 0.7503], ["Pb", "2a", 0, 0, 0], ["Ti", "2d", 0.5, 0, 0.5], ["O", "4e", 0.1936, 0.0147, 0.2623], ["O", "4e", 0.2639, 0.7049, 0.0353], ["O", "4e", 0.3337, 0.2277, 0.0372]], "relaxed_in": "r²SCAN", "before_relaxation": {"source": "a calculated one from the Alexandria database", "space_group": "P2_1/c", "cell": {"a": 5.772, "b": 5.812, "c": 9.993, "beta": 125.07}, "sites": [["Sr", "4e", 0.2575, 0.034, 0.7502], ["Pb", "2a", 0, 0, 0], ["Ti", "2d", 0.5, 0, 0.5], ["O", "4e", 0.1901, 0.0181, 0.2632], ["O", "4e", 0.2642, 0.7019, 0.0374], ["O", "4e", 0.3399, 0.2264, 0.0401]]}}, "notes_on_the_results": {"notes": ["Through its 10 O, Sr shares faces with 2 Sr, 2 Pb and 2 Ti, edges with 4 Sr, 2 Pb and 2 Ti, and corners with 8 Sr. Through its 6 O, Pb shares faces with 4 Sr, edges with 4 Sr, and corners with 6 Ti. Through its 6 O, Ti shares faces with 4 Sr, edges with 4 Sr, and corners with 6 Pb.", "No moments survive from a start with parallel spins.", "The band gap is indirect, from a point near k = (0.29, 0.26, −0.23) to Γ. The least direct gap lies at Γ. Here k is in the reciprocal axes of the conventional cell."]}, "run_times": {"relaxation_and_ground_state": ["The learned potential PET-MAD, first guess at the structure, which DFT may not use (20 atoms): 19 s on 4 vCPUs (AMD EPYC).", "r²SCAN single point, 2 runs (20 atoms): 13 s (24 k-points) and 22 s (36 k-points, spin-polarised) on 4 vCPUs (Intel Xeon).", "r²SCAN single point (20 atoms, 150 k-points): 11 s on 16 vCPUs (Intel Xeon).", "r²SCAN relaxation (20 atoms, 36 k-points, 5 steps): 8 s on 16 vCPUs (Intel Xeon).", "r²SCAN single point with band energies, 2 runs (20 atoms, 36 k-points): 8 s (bands at 60 k-points) and 17 s (bands at 97 k-points) on 16 vCPUs.", "r²SCAN single point with band energies (20 atoms, 36 k-points, bands at 15 k-points): 22 s on 4 vCPUs (Intel Xeon).", "r²SCAN+SOC single point with band energies (20 atoms, 24 k-points, bands at 12 k-points): 17 s on 16 vCPUs (Intel Xeon).", "Together these used 21 vCPU-minutes."]}}